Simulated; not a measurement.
{"formula": "LaNi2Zn10", "space_group": "Fmmm", "property": "relaxed structure and formation energy", "method": {"name": "r²SCAN", "program": "dft", "known_error": "On alloys and other crystals with few anions or none in our tests, it missed measured formation enthalpies by 0.05 eV per atom and volumes by 1.5% on average. Its competing phases and elements may have used any of our builds. Put on one zero, their energies agreed within 0.13 meV per atom in nine of ten, but about one magnetic run in fifty ended in another state."}, "notes": ["A learned potential took the relaxation's first steps, and DFT finished it. No distortion of lower symmetry was looked for, except any that an order of spins or orbitals brings, so the crystal may be unstable against one.", "The hull is built from a list of measured and predicted phases of these elements, in the same method. Most of those were relaxed by a learned potential and then loosely by DFT, which in a few left the potential's cell as it was.", "In our tests the cohesive energies of 22 transition metals missed by 0.4 eV per atom on average, and a compound carries its elements' errors in proportion.", "The states at the Fermi level are averaged over about 0.1 eV.", "A label such as Zn1 counts that element's sites, in the structure's order.", "The formation energy is relative to double hcp La, ferromagnetic fcc Ni and hcp Zn.", "Our list of phases has no other structure of this formula, so none was compared."], "values": {"formation_energy_eV_per_atom": -0.239, "energy_above_hull_meV_per_atom": 69, "cohesive_energy_eV_per_atom": 2.39, "band_gap_eV": 0.0, "states_at_fermi_level_per_eV_per_atom": 0.41, "unenhanced_sommerfeld_coefficient_mJ_per_K2_per_mol_of_atoms": 0.96, "density_g_per_cm3": 7.72, "volume_Å3_per_atom": 15.06, "magnetic_order": "none", "dimensions_of_bonding": 3, "is_polar": false, "nearest_neighbours_Å": {"Ni–Zn": 2.48, "Zn–Zn": 2.49, "La–Zn": 3.12}, "neighbours": {"La": "16 Zn (4 at 3.12, 8 at 3.21 and 4 at 3.35 Å) and 4 Ni at 3.40 Å", "Ni": "8 Zn (4 at 2.48 and 4 at 2.58 Å), 2 Ni at 2.49 Å and 2 La at 3.40 Å [icosahedron]", "Zn1": "10 Zn (2 at 2.49, 4 at 2.62 and 4 at 2.81 Å) and 2 La at 3.35 Å [icosahedron]", "Zn2": "2 Ni at 2.48 Å, 8 Zn at 2.62 to 3.02 Å and 2 La at 3.21 Å [distorted icosahedron]", "Zn3": "2 Ni at 2.58 Å, 11 Zn at 2.62 to 3.21 Å and 1 La at 3.12 Å"}, "lowest_mixture_of_other_formulas": [{"formula": "LaNi2Zn9", "space_group": "I4_1/amd", "share_of_atoms": 0.692, "formation_energy_eV_per_atom": -0.315, "structure_is_from": "Alexandria"}, {"formula": "LaNiZn12", "space_group": "Fm-3c", "share_of_atoms": 0.269, "formation_energy_eV_per_atom": -0.299, "structure_is_by_analogy": true}, {"formula": "NiZn", "space_group": "P4/mmm", "share_of_atoms": 0.038, "formation_energy_eV_per_atom": -0.254, "structure_is_from": "the Materials Project"}], "energy_above_that_mixture_meV_per_atom": 69}, "structure": {"cell": {"a": 4.97, "b": 12.435, "c": 12.675}, "sites": [["La", "4a", 0, 0, 0], ["Ni", "8d", 0.25, 0, 0.25], ["Zn", "8e", 0.25, 0.25, 0], ["Zn", "16m", 0, 0.1093, 0.381], ["Zn", "16m", 0, 0.1684, 0.1823]], "relaxed_in": "r²SCAN", "before_relaxation": {"source": "a calculated one from the Alexandria database", "space_group": "Fmmm", "cell": {"a": 5.017, "b": 12.695, "c": 12.826}, "sites": [["La", "4a", 0, 0, 0], ["Ni", "8d", 0.25, 0, 0.25], ["Zn", "8e", 0.25, 0.25, 0], ["Zn", "16m", 0, 0.1078, 0.3824], ["Zn", "16m", 0, 0.1672, 0.1826]]}}, "notes_on_the_results": {"notes": ["No lower state came from starting with parallel or opposed spins."]}, "run_times": {"relaxation_and_ground_state": ["The learned potential PET-OMat, first guess at the structure, which DFT may not use (13 atoms): 10 s on 4 vCPUs (AMD EPYC).", "r²SCAN single point, 6 runs (13 atoms): from 10 s (192 k-points, light settings) to 33 s (160 k-points, spin-polarised, light settings) on 4 vCPUs, summing to 2.0 min.", "r²SCAN single point, 6 runs: from 8 s (13 atoms, 160 k-points, spin-polarised, light settings) to 27 s (26 atoms, 96 k-points, spin-polarised, light settings) on 16 vCPUs, summing to 89 s.", "r²SCAN relaxation, 2 runs (13 atoms): 11 s (180 k-points, 7 steps) and 18 s (500 k-points, 4 steps) on 16 vCPUs (AMD EPYC).", "r²SCAN single point with band energies (13 atoms, 256 k-points, bands at 224 k-points): 17 s on 16 vCPUs (AMD EPYC).", "Together these used 45 vCPU-minutes."]}}